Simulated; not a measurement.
{"formula": "TiRh2Al3", "space_group": "P4/mmm", "property": "magnetic ground state among collinear orders", "method": {"name": "r²SCAN", "program": "dft", "known_error": "On metals with no moment on V to Ni or in an f shell in our tests, it told rightly whether a magnet has a net moment or is an antiferromagnet in 4 of 7, gave moments to 7 of 18 that have no magnetic order, and made weak magnets' moments several times too large. Its competing phases and elements may have used any of our builds. Put on one zero, their energies agreed within 0.13 meV per atom in nine of ten, but about one magnetic run in fifty ended in another state."}, "notes": ["The moments are spins alone, and a site's is that within a sphere whose radius is about 0.4 of its atom's shortest bond."], "caution": "Some of these results are doubtful; see the notes after them.", "values": {"magnetic_order": "antiferromagnetic", "kind_of_order_is_decided_in_this_method": true, "net_moment_μB_per_formula_unit": 0.0, "site_moments_μB": {"Ti": [0.57, -0.57]}, "list_of_orders": [{"order": "the ground state's order (spins opposed in all of the Ti–Ti pairs at 2.94 Å and all at 9.86 Å)", "energy_meV_per_magnetic_atom": -11.4}, {"order": "spins opposed in all of the Ti–Ti pairs at 2.94 Å and none at 9.86 Å (0.4 μB on Ti)", "energy_meV_per_magnetic_atom": -3.0}, {"order": "no moments", "energy_meV_per_magnetic_atom": 0}]}, "structure": {"cell": {"a": 2.945, "c": 9.837}, "sites": [["Ti", "1a", 0, 0, 0], ["Rh", "2g", 0, 0, 0.3465], ["Al", "1d", 0.5, 0.5, 0.5], ["Al", "2h", 0.5, 0.5, 0.1937]], "relaxed_in": "r²SCAN", "starting_structure": "a calculated one from the Alexandria database"}, "ground_state": {"method": "r²SCAN", "program": "dft", "energy_above_hull_meV_per_atom": 46}, "notes_on_the_results": {"notes": ["By their coarse meshes of k-points, the list's energies can be several meV off.", "Spins are opposed in all of the Ti–Ti pairs at 2.95 Å and in none at 4.17 Å. The spins form alternating (111) layers, 2.0 Å apart. Only some starts reach its moments, and DFT often gives such a metal moments that the real one lacks, so this one's may not be real.", "This is the lowest state found from nine collinear starts. The list's distances and energies, per Ti, are from rougher runs with fewer k-points, on the structure relaxed from parallel spins. With the two compared states relaxed and with the full k-points, this state lies 10.2 meV per Ti below the state without moments."]}}